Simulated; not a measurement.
{"material": "Two layers of PtSe₂, antiparallel, at −2% biaxial strain", "series": ["Two layers of PtSe₂, antiparallel: the biaxial strain changes"], "method": "Plane-wave PAW DFT in VASP, with static nuclei and a dipole correction, for a free-standing stack. It's relaxed in r²SCAN+rVV10 at 400 eV and 12×12 k-points, and again in each of rev-vdW-DF2, optB86b-vdW and LDA, on that method's own lattice. The lattice is the lone layer's, with the stated strain (positive is tensile). HSE06-D3(BJ) gives single points on the r²SCAN+rVV10 structures, at 350 eV and 9×9 k-points. Levels are generalised Kohn–Sham ones, on the mesh and the lines of symmetry, or for HSE06 on its mesh and at the main method's edges and valleys. Spin–orbit coupling is left out unless it's named, and starts with spin were tried in r²SCAN+rVV10. Each layer's type of structure is assumed, and it may never have been made in that form. The whole upper layer is shifted along the cell's long diagonal, and at each shift only its mean place in the plane is held. Each stacking keeps its symmetry, which in the hollows is threefold. Barriers and stresses are read from a Fourier series through those energies and slopes. Real bilayers switch by moving their walls, so the barrier gives no coercive field. The FFT grids are set by hand, so that compared runs share them, and VASP warns wherever one is under its accurate size.", "definitions": "In the eclipsed stacking the facing anions lie over each other, and the hollow ones are a third and two thirds of the cell's long diagonal from it. A stacking's letters are its planes' sites from the bottom, with capitals for the anions and a space between layers. Two layers are parallel if the sites run the same way from the first plane of each to its second. The binding energy is against the layers alone on the same lattice, per area of one interface, and a spacing is between the facing planes of atoms. The potential's step is the electrostatic potential in the vacuum above less that below, and so is positive where the dipole points up. An electron's vacuum level is that much higher below than above. The polarisation is the dipole per area, which is ε₀ times the step. The moved electrons are those that cross the middle of a gap as the layers are put together.", "known_errors": ["Against measurements, r²SCAN+rVV10's mean absolute error, as a share of their mean, is 16% for the steps of BN's and four dichalcogenides' parallel stacks of 2 to 6 layers (chiefly Wang et al., arXiv:2108.07659, and Cao et al., arXiv:2407.20303; 14 values, mostly too low; 18% in changes between like cases, with 13 of 16 the right way; mark met); 2.8% for a BN bilayer's steps up to 1.7 GPa (arXiv:2609.30491; 5 values, mostly too high; 13% in changes between like cases, with 10 of 10 the right way; mark met); 6% for the splittings at K between the layers of WSe₂ (2 values; 36% in changes between like cases, with 1 of 1 the right way; mark met); 7% for bilayers' shear modes (10 values, mostly too low; 29% in changes between like cases, with 4 of 4 the right way; mark met); 6% for their breathing modes (7 values, mostly too low; 48% in changes between like cases, with 5 of 5 the right way; mark met); 51% for a shear wall's width in WS₂ (Weston et al., arXiv:1911.12664, who don't define it; 1 value, too high; mark missed); 0.3% for hexagonal layers' lattice constants, against their bulk crystals' (11 values, mostly too high; 2.2% in changes between like cases, with 53 of 53 the right way; mark met); 1.6% for the distances between layers' middles, against their bulk crystals' (13 values, mostly too high; 3.4% in changes between like cases, with 67 of 67 the right way; mark met). The marks are our own, and were set beforehand.", "Barriers and binding energies weren't checked against measurements. In an early sample of these bilayers, the bridge's energy differs from the RPA's by 6% (40 cases, and 30% at worst) in r²SCAN+rVV10, and by 77% (40 cases, mostly above, and 124% at worst) in HSE06-D3(BJ). Neither the RPA nor HSE06-D3(BJ) has its own spacings, on which that energy depends steeply.", "The LDA has no long-range dispersion. Its binding energies in an early sample of bilayers differ from r²SCAN+rVV10's by 34% (144 cases, mostly below, and 50% at worst).", "In an early sample, Quantum ESPRESSO differs from VASP by 7% (47 cases, mostly below, and at worst −9.9 against +1.9 mV) in the step, and 11% (56 cases, mostly below, and 18% at worst) in the bridge's energy. Each such percentage is the sum of the differences' sizes over the sum of the values'. A later case can differ by more than the sample's worst.", "A Janus layer's own step differs between the codes through Quantum ESPRESSO's potentials, which were made for PBE. In one MoSSe layer its step is 11% under VASP's with PseudoDojo's and 5% over with SG15's, while harder potentials move VASP's by under 2%.", "Band edges and gaps weren't checked against measurements. These methods' gaps, HSE06's included, are usually under a free layer's quasiparticle gap."], "layers_from_the_bottom": [{"layer": "PtSe₂", "structure": "octahedral (T)", "r²SCAN+rVV10": {"own_lattice_constant_A": 3.687, "strain_percent": -2.0, "size_of_its_own_step_V": 0.0}}], "symmetry": "The two hollow stackings are each other's mirror images, with the same energy and opposite dipoles. So only the first is listed, and the bridge and the eclipsed stacking have no vertical dipole.", "lattice_constant_A": {"r²SCAN+rVV10": 3.613, "rev-vdW-DF2": 3.639, "optB86b-vdW": 3.636, "LDA": 3.605}, "binding_energy_in_the_lower_hollow_meV_per_A2": {"r²SCAN+rVV10": 19.77, "LDA": 15.74}, "stackings": {"first hollow": {"sites": "AbC AcB", "spacing_A": {"r²SCAN+rVV10": 3.062, "rev-vdW-DF2": 2.884, "optB86b-vdW": 2.891, "LDA": 2.715}, "potential's_step_mV": {"r²SCAN+rVV10": 72.8, "rev-vdW-DF2": 81.0, "optB86b-vdW": 80.1, "LDA": 108.8, "HSE06-D3(BJ)": 75.8}, "upward_force_left_on_the_upper_layer_eV_per_A_per_cell": {"HSE06-D3(BJ)": -0.166}, "electrons_moved_up_1e12_per_cm2": {"r²SCAN+rVV10": [-2.36]}, "rise_of_the_mean_potential_at_the_atoms_between_the_layers_mV": {"r²SCAN+rVV10": 64.4, "rev-vdW-DF2": 68.8, "rev-vdW-DF2 with spin–orbit coupling": 72.6, "optB86b-vdW": 68.1, "LDA": 93.7, "HSE06": 68.1}, "shear_mode_of_rigid_layers_per_cm": {"r²SCAN+rVV10": 15.5, "optB86b-vdW": 17.4, "LDA": 20.1}, "breathing_mode_of_rigid_layers_per_cm": {"r²SCAN+rVV10": 23.7, "rev-vdW-DF2": 25.7, "optB86b-vdW": 25.5, "LDA": 29.2}, "gap_eV": {"r²SCAN+rVV10": 0.951, "rev-vdW-DF2": 0.601, "rev-vdW-DF2 with spin–orbit coupling": 0.485, "optB86b-vdW": 0.626, "LDA": 0.461, "HSE06": 1.38}, "valence_and_conduction_edges_against_the_vacuum_above_eV": {"r²SCAN+rVV10": [-5.452, -4.501], "rev-vdW-DF2": [-5.266, -4.665], "rev-vdW-DF2 with spin–orbit coupling": [-5.155, -4.669], "optB86b-vdW": [-5.226, -4.6], "LDA": [-5.115, -4.654], "HSE06": [-5.643, -4.262]}, "their_places": {"r²SCAN+rVV10": ["0.24 of the way from Γ to K, with 53% and 47% on the layers from the bottom", "0.75 of the way from Γ to K, with 35% and 65% on the layers from the bottom"], "rev-vdW-DF2 with spin–orbit coupling": ["0.24 of the way from Γ to K, with 55% and 45% on the layers from the bottom", "0.75 of the way from Γ to K, with 36% and 64% on the layers from the bottom"], "HSE06": ["0.24 of the way from Γ to K, with 53% and 47% on the layers from the bottom", "0.72 of the way from Γ to K, with 35% and 65% on the layers from the bottom"]}}, "bridge": {"sites": "midway between the hollows", "energy_over_the_first_hollow_meV_per_cell": {"r²SCAN+rVV10": 21.35, "LDA": 33.43, "HSE06-D3(BJ)": 41.22}, "spacing_A": {"r²SCAN+rVV10": 3.206, "LDA": 2.886}, "upward_force_left_on_the_upper_layer_eV_per_A_per_cell": {"HSE06-D3(BJ)": -0.152}}, "eclipsed": {"sites": "AbC CbA", "energy_over_the_first_hollow_meV_per_cell": {"r²SCAN+rVV10": 93.9, "LDA": 120.52, "HSE06-D3(BJ)": 186.85}, "spacing_A": {"r²SCAN+rVV10": 3.861, "rev-vdW-DF2": 3.757, "optB86b-vdW": 3.752, "LDA": 3.729}, "upward_force_left_on_the_upper_layer_eV_per_A_per_cell": {"HSE06-D3(BJ)": -0.112}}}, "sliding_between_the_hollows": {"change_in_the_step_from_the_first_to_the_second_mV": {"r²SCAN+rVV10": -145.7, "rev-vdW-DF2": -161.9, "optB86b-vdW": -160.2, "LDA": -217.6, "HSE06-D3(BJ)": -151.5}, "half_the_change_in_polarisation_pC_per_m": {"r²SCAN+rVV10": 0.645, "rev-vdW-DF2": 0.717, "optB86b-vdW": 0.709, "LDA": 0.963, "HSE06-D3(BJ)": 0.671}, "methods_agree_on_that_change's_sign": "yes", "barrier_from_the_lower_hollow_meV_per_cell": {"r²SCAN+rVV10": 21.35, "LDA": 33.43}, "barrier_from_the_lower_hollow_meV_per_A2": {"r²SCAN+rVV10": 1.888, "LDA": 2.97}, "largest_shear_stress_out_of_the_lower_hollow_MPa": {"r²SCAN+rVV10": 461.0, "LDA": 734.0}}, "lone_wall_between_opposite_domains": {"model": "These are worked out from each method's sliding curve and the layer's stiffness, by the continuum Frenkel–Kontorova model of two flat sheets that share the strain, and not from a cell with a wall in it. A shear wall runs along the slip, and a tensile one across it. The width is the slip over its steepest gradient.", "layer's_C11_and_C12_N_per_m": {"r²SCAN+rVV10": [85.6, 25.9], "rev-vdW-DF2": [74.2, 23.8], "optB86b-vdW": [74.4, 24.0], "LDA": [77.1, 24.9]}, "shear_wall's_energy_eV_per_nm": {"r²SCAN+rVV10": 0.829, "optB86b-vdW": 0.851, "LDA": 0.976}, "shear_wall's_width_nm": {"r²SCAN+rVV10": 3.28, "optB86b-vdW": 2.74, "LDA": 2.44}, "tensile_wall's_energy_eV_per_nm": {"r²SCAN+rVV10": 1.405, "optB86b-vdW": 1.461, "LDA": 1.678}, "tensile_wall's_width_nm": {"r²SCAN+rVV10": 5.55, "optB86b-vdW": 4.71, "LDA": 4.19}}, "r²SCAN+rVV10_along_the_long_diagonal": {"shift_from_the_eclipsed_stacking_A": [0.0, 1.043, 2.086, 2.608, 3.129], "energy_meV_per_cell": [93.9, 62.55, 0.0, 12.34, 21.35], "spacing_A": [3.861, 3.548, 3.062, 3.136, 3.206], "potential's_step_mV": [0.0, 10.0, 72.8, 46.3, 0.0]}, "r²SCAN+rVV10_structure_in_the_first_hollow": {"cell_A": [[3.1293, -1.8067, 0.0], [3.1293, 1.8067, 0.0], [0.0, 0.0, 23.0]], "fractional_positions": {"Se": "0.0000 0.0000 0.3144; 0.6667 0.6667 0.4334; 0.0000 0.0000 0.5665; 0.3333 0.3333 0.6856", "Pt": "0.3333 0.3333 0.3741; 0.6667 0.6667 0.6260"}}, "run_times": ["r²SCAN+rVV10 relaxation in VASP, 8 runs (3 to 6 atoms): 47 to 310 s each on 8 vCPUs (AMD EPYC, Intel Xeon).", "r²SCAN+rVV10 relaxation in VASP, 4 runs (6 atoms): 271 to 429 s each on 16 vCPUs (AMD EPYC, Intel Xeon).", "r²SCAN+rVV10 single point and bands in VASP (6 atoms): 97 s on 16 vCPUs (AMD EPYC).", "r²SCAN+rVV10 single points in VASP (6 atoms): 342 s on 8 vCPUs (AMD EPYC).", "rev-vdW-DF2 relaxation in VASP, 10 runs (3 to 6 atoms): 24 to 260 s each on 8 vCPUs (AMD EPYC, Intel Xeon).", "rev-vdW-DF2 single point and bands in VASP (6 atoms): 153 s on 8 vCPUs (AMD EPYC).", "rev-vdW-DF2 single point and bands with spin–orbit coupling in VASP (6 atoms): 271 s on 16 vCPUs (AMD EPYC).", "rev-vdW-DF2 single points in VASP (6 atoms): 219 s on 8 vCPUs (Intel Xeon).", "optB86b-vdW relaxation in VASP, 10 runs (3 to 6 atoms): 21 to 295 s each on 8 vCPUs (AMD EPYC, Intel Xeon).", "optB86b-vdW single point and bands in VASP (6 atoms): 79 s on 8 vCPUs (AMD EPYC).", "optB86b-vdW single points in VASP (6 atoms): 259 s on 8 vCPUs (Intel Xeon).", "LDA relaxation in VASP, 10 runs (3 to 6 atoms): 13 to 311 s each on 8 vCPUs (AMD EPYC, Intel Xeon).", "LDA single point and bands in VASP (6 atoms): 61 s on 8 vCPUs (AMD EPYC).", "LDA single points in VASP (6 atoms): 277 s on 8 vCPUs (AMD EPYC).", "HSE06-D3(BJ) single point in VASP, 3 runs (6 atoms): 374 to 764 s each on 32 vCPUs (AMD EPYC, Intel Xeon).", "r²SCAN+rVV10 single points with spin in VASP (6 atoms): 392 s on 8 vCPUs (AMD EPYC).", "r²SCAN+rVV10 single points of the layers, together and alone, in VASP (6 atoms): 218 s on 8 vCPUs (AMD EPYC)."]}